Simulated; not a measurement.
{"material": "amorphous Zn₆₀Si₂₀W₂₀ oxide", "nominal_atomic_percent": {"O": 61.54, "Si": 7.69, "W": 7.69, "Zn": 23.08}, "how_its_cells_were_made": "The learned potential PET-MAD-S 1.6 cooled 6 melts of about 104 atoms (starting temperature 2300 to 2600 K) at 50 to 58 K/ps, with its pressure corrected to DFT's, to 45% of their starting temperature, and then to 300 K in a few ps. VASP, in r²SCAN+rVV10 without spin, then relaxed each glass's atoms and volume at 0 K. Springs kept the hot anions from pairing. So fast a quench leaves more disorder than a real glass has, and the composition may really crystallise or unmix.", "cells": 6, "density": {"method": "The volume that VASP's r²SCAN+rVV10 gave after the learned potential's quench.", "known_error": "It was 4% from the measured density (root mean square) in 45 oxide glasses and dense films.", "g_per_cm3": 5.3}, "thermal_conductivity": {"method": "Calculated by the harmonic theory of Allen and Feldman, in r²SCAN+rVV10 without spin, by our plane-wave PAW DFT code. That relaxed each cell's atoms again at its volume, to 0.003 eV/Å, and found its force constants by perturbation theory, at 500 eV and Γ. They were interpolated to 4×4×4 wavevectors, with the long-ranged forces of the Born charges. A mode's diffusivity sums its couplings to the others by the heat flux, and we gave that sum's delta function a Gaussian's standard deviation of 1 to 1.1 meV, which is four spacings of the lower half of the modes. The modes have Bose–Einstein statistics, and the structure is frozen at every temperature. Anharmonicity, the long free paths of sound waves, any electrons' heat and a film's interfaces are left out.", "known_error": "It usually reads low, and it failed its check on films. For about 55 bulk oxide glasses at room temperature, it gave a median 0.8 of the measured value, and 0.65 to 1.1 for eight in ten. About a quarter of those were measured as diffusivities, which we multiplied by our own heat capacities. For 19 oxide and nitride films the median was 0.8 too, but that range was 0.5 to 1.6, and it predicted the changes between one laboratory's films no better than assuming none. In–Zn and In–Ga–Zn oxides read 0.45 to 0.75, and no oxide of Hf or Zr could be checked. Other temperatures are nearly unchecked, and the cold values can be much lower still, as Si₃N₄'s was at 100 K.", "numerical_tests": "In tests on three to fourteen oxide cells each, other k-points, a higher cutoff or HSE06 moved the value at 300 K by under 2%. Twice the atoms moved Al₂O₃'s by 2%, and SiO₂'s by −1 ± 8%. VASP's force constants, with our own sum, agreed within 3% in two cells.", "at_300_k_w_per_m_k": 0.599, "its_standard_error_over_the_cells": 0.01, "by_cell_at_300_k_w_per_m_k": {"1": 0.603, "2": 0.563, "3": 0.583, "4": 0.641, "5": 0.579, "6": 0.624}, "thermal_diffusivity_at_300_k_mm2_per_s": 0.257, "by_temperature_w_per_m_k": {"100 K": 0.37, "150 K": 0.466, "200 K": 0.527, "250 K": 0.568, "300 K": 0.599, "400 K": 0.639, "500 K": 0.663, "600 K": 0.679}}, "minimum_thermal_conductivity": {"method": "Cahill and Pohl's formula, for comparison, with the speeds of sound from Voigt's averages of VASP's r²SCAN+rVV10 elastic constants. For those a learned potential proposed how the ions follow a strain.", "known_error": "For about 75 oxides and nitrides, the value at 300 K was a median 1.0 times the measured one, and 0.7 to 1.6 for eight in ten. Such cells' Young's moduli average about a fifth under the measured ones, so the speeds are probably a tenth low.", "longitudinal_and_transverse_speeds_km_per_s": [4.21, 2.22], "at_300_k_w_per_m_k": 0.81, "at_high_temperature_w_per_m_k": 0.87}, "thermodynamics": {"method": "Our harmonic sums over the same r²SCAN+rVV10 modes of our DFT code, at constant volume.", "known_error": "They weren't checked against measurements. They leave out anharmonicity, expansion, the glass transition and the configurational entropy.", "heat_capacity_j_per_g_k": {"100 K": 0.206, "150 K": 0.291, "200 K": 0.354, "250 K": 0.403, "300 K": 0.44, "400 K": 0.493, "500 K": 0.525, "600 K": 0.546}, "vibrational_entropy_at_300_k_j_per_k_and_mole_of_atoms": 21.1, "zero_point_energy_mev_per_atom": 73.8}, "vibrations": {"method": "Our sums over the same harmonic r²SCAN+rVV10 modes and Allen–Feldman diffusivities of our DFT code, with the cells pooled. A participation ratio is 1 where all atoms share a mode's energy equally.", "known_error": "They weren't checked against measurements. In four cells of various glasses, VASP's wavenumbers agreed within about 5 cm⁻¹ (root mean square). So small a cell describes the lowest band poorly, and overstates a localised mode's participation ratio.", "columns": ["per cent of the modes", "their mean diffusivity in mm²/s", "per cent of the conductivity at 300 K", "their mean participation ratio at Γ", "per cent of the infrared intensity at Γ, by the Born charges of every cell"], "by_wavenumber_per_cm": {"0 to 100": [12.7, 0.442, 29.7, 0.26, 1.0], "100 to 200": [19.7, 0.324, 32.7, 0.35, 4.9], "200 to 300": [14.5, 0.238, 16.5, 0.37, 7.3], "300 to 400": [12.9, 0.177, 9.7, 0.3, 8.1], "400 to 500": [10.4, 0.123, 4.7, 0.22, 8.3], "500 to 600": [7.4, 0.096, 2.2, 0.13, 9.0], "600 to 700": [4.1, 0.079, 0.8, 0.08, 8.8], "700 to 800": [3.5, 0.139, 1.0, 0.09, 13.4], "800 to 900": [5.8, 0.148, 1.3, 0.11, 19.4], "900 to 1000": [6.2, 0.137, 1.0, 0.12, 12.4], "1000 to 1100": [2.4, 0.115, 0.3, 0.06, 5.7], "1100 to 1200": [0.5, 0.04, 0.0, 0.02, 1.5]}}, "dielectric_response": {"method": "Perturbation theory in r²SCAN+rVV10 by our DFT code, on a shifted 2×2×2 mesh, with the ions' part from the harmonic modes at Γ. One soft mode can dominate that part in a cell, so these are medians over every cell.", "known_error": "These weren't themselves checked against measurements. In 356 oxide cells both constants were a median 2% above those of a method in VASP, whose static constant erred by about 25% against measured oxides. That one was 1.6 to 1.8 times too high for five of nine films with much La or Zr, and only 0.4 to 0.6 of the four highest measured constants, those of Nb₂O₅, SrTa₂O₆, LaLuO₃ and a bismuth borate.", "electronic_dielectric_constant": 3.49, "static_dielectric_constant": 11.0, "mean_born_charges_e": {"O": -1.88, "Si": 3.32, "W": 5.03, "Zn": 2.23}}, "run_times": ["r²SCAN+rVV10 relaxation, perturbation theory with a field and Allen–Feldman sums in our DFT code, 6 runs (104 atoms): 400 to 635 s each on 16 vCPUs (AMD EPYC)."]}